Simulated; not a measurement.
{"material": "amorphous SiO₂", "defect": "interstitial H", "method": "These results are calculated by density functional theory, in the hybrid HSE06 unless a key names another functional. The film is modelled by 6 periodic cells, with no surface, which were chosen from 12 for a low energy, a wide gap and few dangling bonds. First the learned potential PET-MAD-S 1.6 quenched them from the melt at about 80 K/ps, with springs to keep hot anions from pairing. r²SCAN then aged each by keeping whichever of over 100 local disturbances lowered it, and r²SCAN+rVV10 relaxed it to zero stress. Plain r²SCAN then relaxed its atoms once more. Each site is a random hollow of a cell. The film only relaxes about the defect, and isn't melted or annealed with it, so an impurity that was there during growth may be bonded otherwise. The search can move the defect by a bond or more, and to another place at each charge. Our plane-wave PAW DFT code relaxed each charge at fixed volume and spin, first in r²SCAN (500 eV) from distorted starts and from the neighbouring charges' structures, and then in HSE06 (450 eV) from the best of those, at the k-point (¼, ¼, ¼), with Γ too for the band edges. Spin–orbit coupling and zero-point motion are left out. Charged cells have Kumagai and Oba's correction, and vertical levels that of Gake et al., both in our own code, with the film's dielectric constants from perturbation theory in r²SCAN, at Γ in one to three of its cells.", "known_error": "In our tests, mostly on vacancies, H and main-group guests in oxides and nitrides, a site's thermodynamic level in HSE06 moved by 0.05 eV in VASP at the same structures (root mean square), by 0.2 in a cell four times as large, and by 0.2 with 60% more starts, which moved a mean of six sites by 0.1. Most hardly moved, and a few by 1 eV or more. Those starts moved HSE06's vertical levels by 0.4 eV, and formation energies in both HSE06 and r²SCAN by 0.2, apart from two sites in Si₃N₄. Where we compared them, HSE06's gaps of such cells lay from about 1.5 eV under measured ones (SiO₂ and AlN) to about 1 over (Nb₂O₅), so whether a level near an edge is in a real film's gap isn't settled.", "check_against_measurements": "In HSE06, eleven vertical levels in amorphous oxides were 0.9 eV from measured absorption, photoemission and detrapping energies (root mean square), which misses our bar of 0.6, though an absorption also has the attraction that these leave out. The error in a change was 1.2 eV, against 2.1 for predicting none. HSE06's thermodynamic levels in two silicate glasses failed against redox potentials in melts: under 80% of pairs were in order, and changes were worse than predicting none. A melt compensates each charge and these cells don't, and the errors follow the defect's charge, by about 1 eV for each unit.", "warnings": ["Some of these results are doubtful; see the notes after them."], "definitions": "A level is the Fermi level at which two relaxed charges are equal in energy, whatever barrier lies between them. A vertical level keeps the atoms of its first charge, and has no attraction between electron and hole. Each method's edges are its own highest filled and lowest empty levels of the same cell with nothing added. They can be tail states, and they and the film's own traps can lie on the miscoordinated atoms that a fast quench leaves. U is the level at which a charge gains an electron less that at which it loses one. It is given only at sites where every carrier is on or beside the defect, so its mean needn't be the difference of the mean levels. A carrier counts as spread if under about half of it lies in a sphere of 15 atoms' volume. So small a cell can't hold a shallow, hydrogen-like state. A state with no unpaired electron is spin-restricted. Each method has its own state of each charge, which is the lowest that it found, except that one with a spread carrier has to be 0.7 eV lower to count, and one with a carrier trapped elsewhere 0.5 eV. Charges that weren't tried can be lower, as the film itself can trap further carriers. A bond is any contact within 0.45 Å of the covalent radii's sum that no third atom bridges at over 80°. Formation energies have the Fermi level at the method's own valence edge, and exchange atoms with H₂ molecules. They leave out what the glass itself gained, where undoing the defect shows a gain. An atom's spin or share is that in its Voronoi cell.", "charges_tried": ["+1", "0", "−1"], "site": "4 of 12", "place_angstrom": [7.18, 11.25, 6.06], "the_host_cells_atoms_by_number_of_bonds_in_r2scan": {"O": {"2": 72}, "Si": {"4": 36}}, "structure_before_relaxing_made_from_the_r2scan_host": {"lattice_angstrom": [[11.41, 0.223, 0.147], [0.223, 12.046, -0.093], [0.147, -0.094, 12.041]], "positions_angstrom": {"O1": [6.45, 6.72, 9.76], "O2": [2.23, 5.91, 9.3], "O3": [4.02, 2.93, 5.45], "O4": [10.4, 8.56, 7.47], "O5": [5.74, 7.65, 3.22], "O6": [7.11, 5.96, 4.76], "O7": [0.32, 7.21, 5.34], "O8": [8.82, 6.35, 10.98], "O9": [1.37, 2.46, 5.57], "O10": [2.19, 7.84, 0.59], "O11": [10.82, 7.59, 9.81], "O12": [8.54, 3.82, 3.38], "O13": [9.56, 9.75, 0.67], "O14": [0.62, 6.13, 2.06], "O15": [2.11, 3.49, 10.1], "O16": [2.99, 0.72, 0.73], "O17": [9.32, 1.79, 11.4], "O18": [7.53, 3.39, 10.34], "O19": [2.1, 5.39, -0.1], "O20": [8.38, 8.29, 9.2], "O21": [4.98, 0.57, 4.84], "O22": [0.73, 9.84, 1.33], "O23": [10.17, 10.09, 9.67], "O24": [11.16, 5.97, 7.54], "O25": [3.62, 11.52, 2.97], "O26": [10.0, 3.88, 6.52], "O27": [7.49, 8.54, 4.92], "O28": [10.43, 8.42, 2.69], "O29": [8.2, 3.86, 0.78], "O30": [3.13, 5.92, 2.19], "O31": [2.86, -0.24, 10.22], "O32": [2.95, 11.1, 7.57], "O33": [11.42, 5.29, 10.76], "O34": [10.65, 7.32, 0.34], "O35": [8.27, 2.16, 5.46], "O36": [7.47, 8.48, 11.68], "O37": [3.11, 10.21, 0.08], "O38": [9.35, 5.94, 2.15], "O39": [6.85, 1.59, 12.06], "O40": [8.44, 2.44, 8.03], "O41": [0.8, 11.22, 8.96], "O42": [5.89, 10.27, 3.75], "O43": [2.76, 7.3, 4.4], "O44": [5.35, 11.64, 11.32], "O45": [9.19, 6.81, 5.99], "O46": [11.1, 11.71, 11.49], "O47": [2.26, 4.69, 4.49], "O48": [6.73, 4.58, 8.16], "O49": [2.59, 4.38, 7.09], "O50": [1.54, 11.88, 5.49], "O51": [7.61, 9.15, 2.22], "O52": [5.39, 0.44, 1.81], "O53": [3.8, 2.08, 2.99], "O54": [6.28, 2.6, 3.87], "O55": [11.81, 1.99, 10.95], "O56": [10.29, 11.2, 2.79], "O57": [11.46, 3.49, 8.66], "O58": [3.84, 10.42, 5.31], "O59": [6.74, 5.4, 2.25], "O60": [1.11, 9.35, 10.81], "O61": [11.14, 1.33, 4.03], "O62": [2.44, 7.03, 6.97], "O63": [10.72, 1.42, 1.46], "O64": [1.68, 9.3, 5.96], "O65": [4.7, 5.42, 4.09], "O66": [1.8, 1.4, 8.53], "O67": [9.22, 4.8, 8.84], "O68": [4.54, 5.96, 8.07], "O69": [8.6, 1.27, 3.06], "O70": [7.46, 11.13, 0.4], "O71": [6.77, 7.05, 7.12], "O72": [10.57, 1.37, 6.57], "Si73": [7.89, 2.45, 3.93], "Si74": [8.23, 4.77, 2.11], "Si75": [3.82, 0.72, 2.11], "Si76": [6.12, 0.23, 0.39], "Si77": [1.97, 6.35, 1.17], "Si78": [8.0, 2.65, 11.69], "Si79": [2.95, 5.78, 7.85], "Si80": [3.76, 11.54, 11.54], "Si81": [0.41, 1.15, 5.37], "Si82": [2.25, 11.88, 8.77], "Si83": [7.95, 3.77, 8.85], "Si84": [1.83, 7.72, 5.65], "Si85": [2.46, 10.69, 6.08], "Si86": [10.61, 7.2, 6.61], "Si87": [1.05, 2.46, 9.49], "Si88": [10.56, 6.99, 1.92], "Si89": [4.66, 11.19, 4.19], "Si90": [10.52, 4.55, 7.9], "Si91": [2.54, 3.59, 5.66], "Si92": [7.95, 9.63, 0.71], "Si93": [9.93, 8.66, 9.0], "Si94": [10.43, 6.55, 10.97], "Si95": [10.15, 0.79, 2.86], "Si96": [11.5, 10.68, 10.33], "Si97": [10.6, 9.87, 1.92], "Si98": [6.05, 6.09, 3.54], "Si99": [10.74, 1.23, 11.89], "Si100": [1.75, 9.32, 0.18], "Si101": [3.17, 5.84, 3.8], "Si102": [6.7, 8.92, 3.54], "Si103": [7.73, 7.46, 10.43], "Si104": [1.66, 4.98, 10.49], "Si105": [4.8, 2.09, 4.31], "Si106": [9.32, 2.41, 6.65], "Si107": [7.63, 7.13, 5.74], "Si108": [6.13, 6.09, 8.27], "H109": [7.18, 11.25, 6.06]}}, "gap_in_hse06_ev": 7.47, "gap_in_r2scan_ev": 6.37, "levels": [{"charges": "+1/0", "above_valence_edge_in_hse06_ev": 4.98, "below_conduction_edge_in_hse06_ev": 2.5, "above_valence_edge_in_r2scan_ev": 4.06}, {"charges": "0/−1", "above_valence_edge_in_hse06_ev": 4.14, "below_conduction_edge_in_hse06_ev": 3.33, "above_valence_edge_in_r2scan_ev": 3.24}, {"charges": "+1/−1", "above_valence_edge_in_hse06_ev": 4.56, "below_conduction_edge_in_hse06_ev": 2.91, "above_valence_edge_in_r2scan_ev": 3.65}], "vertical_levels": [{"from_charge": "0", "to_charge": "+1", "above_valence_edge_in_hse06_ev": -1.46, "below_conduction_edge_in_hse06_ev": 8.94, "notes_on_hse06": ["Here it lies within the valence band."]}, {"from_charge": "−1", "to_charge": "0", "above_valence_edge_in_hse06_ev": 1.39, "below_conduction_edge_in_hse06_ev": 6.08}], "u_by_charge_in_hse06_ev": {"0": -0.83}, "states_in_hse06": [{"charge": "+1", "unpaired_electrons": 0, "carriers": "on or beside the defect", "lowest_of_the_charges_tried_at_fermi_levels": "below 4.56 eV", "formation_energy_in_hse06_ev": -2.72, "formation_energy_in_r2scan_ev": -1.79, "correction_included_in_hse06_ev": 0.45, "bonds_of_the_added_H": "O at 0.97 Å", "other_minima": [{"uncorrected_energy_over_this_in_hse06_ev": 0.13, "unpaired_electrons": 0}], "unpaired_electrons_tried_in_either_method": [0], "starts": {"HSE06": 2, "r²SCAN": 24}, "largest_force_ev_per_angstrom": 0.042, "relaxed_positions_of_atoms_that_moved_over_0.15_angstrom": {"H109": [10.97, 12.79, 7.31]}}, {"charge": "0", "unpaired_electrons": 1, "carriers": "on or beside the defect", "formation_energy_in_hse06_ev": 2.26, "formation_energy_in_r2scan_ev": 2.28, "bonds_of_the_added_H": "none", "atoms_with_most_spin": [{"atom": "H109", "spin": 0.98}], "unpaired_electrons_tried_in_either_method": [1], "starts": {"HSE06": 1, "r²SCAN": 26}, "largest_force_ev_per_angstrom": 0.004, "relaxed_positions_of_atoms_that_moved_over_0.15_angstrom": {"H109": [7.36, 11.27, 7.41]}}, {"charge": "−1", "unpaired_electrons": 0, "lowest_of_the_charges_tried_at_fermi_levels": "above 4.56 eV", "formation_energy_in_hse06_ev": 6.4, "formation_energy_in_r2scan_ev": 5.51, "correction_included_in_hse06_ev": 0.41, "bonds_of_the_added_H": "Si at 1.49 Å", "other_minima": [{"uncorrected_energy_over_this_in_hse06_ev": 0.32, "unpaired_electrons": 0}], "unpaired_electrons_tried_in_either_method": [0], "starts": {"HSE06": 2, "r²SCAN": 16}, "largest_force_ev_per_angstrom": 0.029, "relaxed_positions_of_atoms_that_moved_over_0.15_angstrom": {"O1": [6.37, 6.87, 9.82], "O4": [10.4, 8.34, 7.48], "O6": [6.99, 5.98, 4.85], "O12": [8.5, 3.82, 3.54], "O17": [9.41, 2.01, 11.36], "O18": [7.46, 3.57, 10.5], "O23": [10.25, 10.05, 9.52], "O24": [11.07, 5.68, 7.38], "O26": [9.82, 3.42, 6.69], "O31": [3.01, -0.32, 10.13], "O35": [8.18, 1.96, 5.52], "O40": [8.1, 2.44, 8.18], "O46": [10.9, 11.72, 11.38], "O48": [6.63, 4.7, 8.3], "O50": [1.68, 11.91, 5.31], "O55": [11.93, 1.88, 10.98], "O68": [4.47, 6.11, 8.1], "O72": [10.69, 1.2, 6.52], "Si86": [10.57, 7.0, 6.58], "Si90": [10.4, 4.29, 7.88], "Si106": [9.11, 1.83, 6.89], "H109": [8.97, 12.51, 7.25]}}], "notes_on_the_results": {"warnings": ["HSE06 often shares a hole between two O in silica, as at five of our six sites of Al there, where spin resonance finds it on one."]}}